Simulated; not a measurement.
{"formula": "C6H4N2O5", "space_group": "P2_12_12_1", "property": "refractive index and optical absorption", "method": {"name": "r²SCAN+rVV10 by independent particles, moved to HSE06's gap, without excitons, local fields, phonons or spin–orbit coupling", "program": "dft", "known_error": "In our tests on three crystals of molecules or rare-gas atoms the refractive index was 6 to 9% too high, partly because their relaxed cells are denser than the measured ones."}, "notes": ["Local fields, which are strong in a molecule or a molecular ion, would lower the index most along its bonds, and can halve the birefringence, though they hardly changed a carbonate's.", "The onsets rest on HSE06's gap, which is too narrow in such crystals, and leave out excitons, which lower a real edge and so take back much of that error, or reverse it. In our two tests, that gap lay 0.3 and 0.4 eV above the measured edge of absorption.", "The remaining notes are on the crystal's structure and ground state.", "In a crystal of molecules, the gap in r²SCAN+rVV10 was typically 35 to 45% narrower than by G₀W₀ in our tests."], "structure": {"cell": {"a": 5.878, "b": 8.685, "c": 13.116}, "sites": [["C", "4a", 0.0596, 0.1015, 0.0199], ["C", "4a", 0.0681, 0.9677, 0.178], ["C", "4a", 0.1396, 0.4019, 0.3438], ["C", "4a", 0.1458, 0.5362, 0.5044], ["C", "4a", 0.1954, 0.919, 0.2716], ["C", "4a", 0.2456, 0.4375, 0.4347], ["H", "4a", 0.0884, 0.9332, 0.7326], ["H", "4a", 0.1525, 0.1779, 0.97], ["H", "4a", 0.2124, 0.3216, 0.2898], ["H", "4a", 0.2246, 0.5624, 0.5768], ["O", "4a", 0.0459, 0.1076, 0.4569], ["O", "4a", 0.0502, 0.2178, 0.6051], ["O", "4a", 0.1124, 0.0092, 0.7908], ["O", "4a", 0.1211, 0.8162, 0.3247], ["O", "4a", 0.1451, 0.8627, 0.6297], ["N", "4a", 0.0381, 0.6344, 0.9594], ["N", "4a", 0.1624, 0.0699, 0.11]], "relaxed_in": "r²SCAN+rVV10", "starting_structure": "a measured one from the Crystallography Open Database"}, "values": {"refractive_index_at_long_wavelengths": 1.9, "electronic_permittivity": 3.61, "refractive_index_at_589_nm": 2.03, "refractive_index_at_589_nm_by_polarisation": {"along a": 2.28, "along b": 1.82, "along c": 1.96}, "birefringence_at_long_wavelengths": 0.315, "birefringence_at_589_nm": 0.454, "abbe_number": 7.2, "onset_of_direct_absorption_at_1_per_μm_eV": 3.13, "onset_above_band_gap_eV": 0.0, "onset_of_direct_absorption_at_10_per_μm_eV": 3.15, "direct_absorption_at_589_nm_per_μm": 0, "efficiency_of_an_ideal_solar_cell_0.5_μm_thick_by_direct_absorption_percent": 3.2}, "ground_state": {"method": "r²SCAN+rVV10", "program": "dft", "energy_above_hull_meV_per_atom": 480, "magnetic_order": "none"}, "notes_on_the_results": {"notes": ["Every transition is moved up by 0.82 eV, which makes the least direct gap 3.13 eV, as in HSE06. That is also its band gap.", "The transition across r²SCAN+rVV10's least direct gap, at Γ, is allowed: its Kane energy 2|p|²/m is 1.28 eV, as a mean over polarisations (3.8 along a, 0.00 along b and 0.00 along c). That is summed over the 2 transitions within about 0.03 eV of the lowest. Another strong transition lies only 0.06 eV higher, and isn't counted.", "Some polarisation reaches 1 per μm at 3.13 eV, and at 3.25 eV all of them do, a spread of 0.11 eV. By axis, it is first reached at 3.13 eV along a, 3.19 eV along b and 3.25 eV along c.", "Up to 10 eV, the mean ε₂, smoothed by 0.1 eV, has 7 peaks, of which the lowest in energy and the most prominent are 4.7 at 3.5 eV, 4.3 at 5.5 eV, 2.4 at 6.6 eV and 1.6 at 9.3 eV.", "Sunlight (AM1.5G) offers 1.3 mA/cm² above the band gap of 3.13 eV, of which a film 500 nm thick on a mirror, with no reflection at its front, absorbs 1.2. With only the radiative loss of a perfect absorber with that gap, a film's efficiency would be 3.2%.", "The remaining notes are on the crystal's structure and ground state.", "Its volume ends 7% smaller than in the measured structure from which it began. The calculation leaves out thermal and zero-point expansion."]}, "run_times": {"this_property": ["HSE06 single point with band energies (68 atoms, 16 k-points, bands at 4 k-points): 63 s on 32 vCPUs (Intel Xeon).", "r²SCAN+rVV10 single point with independent-particle optics (68 atoms, 36 k-points, 18-point k-mesh for the optics, 299 bands, k·p interpolation between the k-points): 50 s on 16 vCPUs (Intel Xeon).", "r²SCAN+rVV10 single point with independent-particle optics (68 atoms, 36 k-points, 1 k-point for the optics, 88 empty bands): 55 s on 16 vCPUs (Intel Xeon).", "Together these used 62 vCPU-minutes."]}}